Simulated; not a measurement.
{"formula": "Cr3GeN", "space_group": "Cmcm", "property": "plasma frequency and Fermi velocity", "method": {"name": "r²SCAN", "program": "The DFT code and BoltzTraP2 26.3.1", "known_error": "In our tests on 28 metals, its plasma frequencies missed the measured ones by 13% in the median and were mostly too high, most of all in the magnets Fe and FeSn, at 1.7 and 2.6 times the measured."}, "notes": ["BoltzTraP2 interpolated the bands from 400 irreducible k-points. The sums over the Fermi surface are at 300 K, without spin–orbit coupling. The plasma frequency is Drude's, unscreened. All electrons are taken to have one mean free path λ, which isn't calculated. Correlations that make electrons heavier are left out.", "These are the figures of the magnetic order that is given, and can change much with that order.", "The remaining notes are on the crystal's structure and ground state.", "r²SCAN can give a metal moments that are too large, or that the real one lacks, and can choose the wrong order.", "r²SCAN puts the magnetic metals Cr, Fe and Co too low in energy beside many of their compounds, so this crystal's energy above the hull may be too high."], "structure": {"cell": {"a": 2.964, "b": 10.514, "c": 7.896}, "sites": [["Cr", "4c", 0, 0.0331, 0.25], ["Cr", "8f", 0, 0.3712, 0.0456], ["Ge", "4c", 0, 0.7398, 0.25], ["N", "4a", 0, 0, 0]], "relaxed_in": "r²SCAN", "starting_structure": "a calculated one from the Open Quantum Materials Database"}, "values": {"plasma_frequency_eV": 2.28, "rms_fermi_velocity_1e5_m_per_s": 2.05, "resistivity_times_mean_free_path_1e-16_ohm_m2": 22.4, "lowest_plasma_frequency_eV": 1.09, "highest_plasma_frequency_eV": 3.14, "resistivity_times_mean_free_path_along_best_axis_1e-16_ohm_m2": 13.3, "resistivity_times_mean_free_path_along_worst_axis_1e-16_ohm_m2": 76.0}, "ground_state": {"method": "r²SCAN", "program": "dft", "energy_above_hull_meV_per_atom": 17, "magnetic_order": "antiferromagnetic"}, "notes_on_the_results": {"notes": ["The plasma frequency is 3.14 eV along a, 2.12 along c and 1.09 along b, with a root mean square of 2.28. On their own k-mesh, these sums have 0.58 states per eV and atom at the Fermi level.", "The resistivity times λ is 13.3 × 10⁻¹⁶ Ω m² along a, 22.0 along c and 76.0 along b, with a harmonic mean of 22.4."]}, "run_times": {"this_property": ["r²SCAN single point with band energies, 5 runs (20 atoms, 400 k-points, spin-polarised): from 36 s (bands at 69 k-points) to 84 s (bands at 320 k-points) on 16 vCPUs (AMD EPYC), summing to 4.7 min.", "BoltzTraP2, band interpolation and Boltzmann transport, 3 runs (20 atoms, 18 bands): from 4 s (69 irreducible k-points) to 5 s (400 irreducible k-points) on 4 vCPUs (Intel Xeon), summing to 13 s.", "Together these used 76 vCPU-minutes."]}}